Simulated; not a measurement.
{"series": "CH2CHO*, on the clean faces of conductors", "what_changes": "the face", "about": "These values are gathered from the members' own records, and the series may have further members that aren't given here. A pair of members is compared in the methods that have both. The methods disagree on it if two put it in opposite orders, each by more than any stated margin, and it's otherwise too close to tell if one is within that margin. Signs are counted likewise. A percentage is null where the mean size is within the margin. Agreement between methods doesn't show that they're right.", "quantities": [{"quantity": "the energy of 2 CH4(g) + H2O(g) → CH2CHO* + 3.5 H2(g), in eV", "methods_and_checks": ["Plane-wave PAW DFT. rev-vdW-DF2 made the structures and vibrations, from starts that learned potentials proposed, and r²SCAN+rVV10, optB88-vdW and RPBE are single points on those structures. optB88-vdW is close kin to rev-vdW-DF2, so their agreement shows little, and RPBE has no dispersion, so it binds large fragments too weakly. A star marks what is adsorbed. Each fragment is alone in its cell on a clean face, where a film that grows is crowded and rough. Energies are electronic, with no zero-point energy unless they say so. Against 9 binding energies of H, O and small molecules on Ru, Rh and Ir, derived from measurements, the mean absolute error was 0.33 eV (29% of the mean size) in rev-vdW-DF2, 0.49 (43%) in r²SCAN+rVV10, 0.33 (29%) in optB88-vdW and 0.29 (25%) in RPBE. In rev-vdW-DF2, all of them were too strong. RPBE's error is mostly that of NH₃ and two alkanes, which it binds too weakly or not at all. In rev-vdW-DF2, 7 differences between them of over 0.2 eV (0.61 on average) were 25% off, and 100% had the right sign. So rev-vdW-DF2 missed our pass mark (0.2 eV and 25%, with differences under 50% off and 85% right in sign). Trends between faces are barely tested. No measured case had a halogen, a precursor or a large ligand, or was on Mo or a compound."], "members": [{"member": "Cu(111)", "rev-vdW-DF2": 2.56, "r²SCAN+rVV10": 2.52, "optB88-vdW": 2.47, "RPBE": 3.65}, {"member": "Ir(111)", "rev-vdW-DF2": 1.9, "r²SCAN+rVV10": 1.94, "optB88-vdW": 1.89, "RPBE": 3.04}, {"member": "Mo(110)", "rev-vdW-DF2": 0.61, "r²SCAN+rVV10": 0.73, "optB88-vdW": 0.6, "RPBE": 1.81}, {"member": "Mo(321)", "rev-vdW-DF2": 0.36, "r²SCAN+rVV10": 0.43, "optB88-vdW": 0.37, "RPBE": 1.51}, {"member": "Pt(111)", "rev-vdW-DF2": 2.21, "r²SCAN+rVV10": 2.3, "optB88-vdW": 2.15, "RPBE": 3.23}, {"member": "Ru(0001)", "rev-vdW-DF2": 1.45, "r²SCAN+rVV10": 1.53, "optB88-vdW": 1.47, "RPBE": 2.7}, {"member": "W(110)", "rev-vdW-DF2": 0.56, "r²SCAN+rVV10": 0.57, "optB88-vdW": 0.59, "RPBE": 1.75}], "agreement": {"margin": 0.05, "all methods but RPBE": {"on_each_member's_sign": {"agree": 7, "disagree": 0}, "on_each_pair's_order": {"agree": 20, "disagree": 0, "too_close_to_tell": 1}}, "all methods": {"on_each_member's_sign": {"agree": 7, "disagree": 0}, "on_each_pair's_order": {"agree": 20, "disagree": 0, "too_close_to_tell": 1}}, "r²SCAN+rVV10 against rev-vdW-DF2": {"on_each_member's_sign": {"agree": 7, "disagree": 0}, "on_each_pair's_order": {"agree": 20, "disagree": 0, "too_close_to_tell": 1}, "mean_difference": 0.0529, "mean_absolute_difference_as_percent_of_the_mean_size": 4.7, "mean_absolute_difference_in_changes_between_members_as_percent_of_their_mean_size": 6.1}, "optB88-vdW against rev-vdW-DF2": {"on_each_member's_sign": {"agree": 7, "disagree": 0}, "on_each_pair's_order": {"agree": 20, "disagree": 0, "too_close_to_tell": 1}, "mean_difference": -0.0157, "mean_absolute_difference_as_percent_of_the_mean_size": 2.4, "mean_absolute_difference_in_changes_between_members_as_percent_of_their_mean_size": 4.8}, "RPBE against rev-vdW-DF2": {"on_each_member's_sign": {"agree": 7, "disagree": 0}, "on_each_pair's_order": {"agree": 20, "disagree": 0, "too_close_to_tell": 1}, "mean_difference": 1.15, "mean_absolute_difference_as_percent_of_the_mean_size": 83.3, "mean_absolute_difference_in_changes_between_members_as_percent_of_their_mean_size": 8.6}}}]}